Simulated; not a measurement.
{"formula": "Ag8AuF6", "space_group": "P-3", "property": "relaxed structure and formation energy", "method": {"name": "r²SCAN", "program": "dft", "known_error": "On oxides and halides in our tests, it missed measured formation enthalpies by 0.07 eV per atom and volumes by 1% on average. Its competing phases and elements may have used any of our builds. Put on one zero, their energies agreed within 0.13 meV per atom in nine of ten, but about one magnetic run in fifty ended in another state."}, "notes": ["A learned potential took the relaxation's first steps, and DFT finished it. No distortion of lower symmetry was looked for, except any that an order of spins or orbitals brings, so the crystal may be unstable against one.", "The values with spin–orbit coupling rest on a further run, with no atom moved. All the others leave it out.", "The hull is built from a list of measured and predicted phases of these elements, in the same method. Most of those were relaxed by a learned potential and then loosely by DFT, which in a few left the potential's cell as it was.", "In our tests the cohesive energies of 22 transition metals missed by 0.4 eV per atom on average, and a compound carries its elements' errors in proportion.", "The states at the Fermi level are averaged over about 0.1 eV.", "A label such as Ag1 counts that element's sites, in the structure's order.", "The formation energy is relative to fcc Ag, fcc Au and F₂ molecules.", "Our list of phases has no other structure of this formula, so none was compared."], "values": {"formation_energy_eV_per_atom": -0.859, "energy_above_hull_meV_per_atom": 107, "cohesive_energy_eV_per_atom": 2.97, "band_gap_eV": 0.0, "states_at_fermi_level_per_eV_per_atom": 0.11, "unenhanced_sommerfeld_coefficient_mJ_per_K2_per_mol_of_atoms": 0.26, "density_g_per_cm3": 8.38, "volume_Å3_per_atom": 15.5, "magnetic_order": "none", "formation_energy_with_spin_orbit_eV_per_atom": -0.852, "band_gap_with_spin_orbit_eV": 0.0, "states_at_fermi_level_with_spin_orbit_per_eV_per_atom": 0.11, "dimensions_of_bonding": 3, "is_polar": false, "nearest_neighbours_Å": {"Ag–F": 2.34, "Ag–Au": 2.77}, "neighbours": {"Ag1": "3 F at 2.44 Å and 6 Ag (3 at 2.78 and 3 at 2.85 Å)", "Ag2": "4 F at 2.34 to 2.44 Å, 1 Au at 2.77 Å and 4 Ag (1 at 2.78, 1 at 2.85 and 2 at 3.01 Å)", "Au": "6 Ag at 2.77 Å [octahedron]", "F": "5 Ag at 2.34 to 2.44 Å"}, "lowest_mixture_of_other_formulas": [{"formula": "Ag5F4", "space_group": "C2/m", "share_of_atoms": 0.8, "formation_energy_eV_per_atom": -1.064, "structure_is_from": "our own calculations"}, {"formula": "Ag2AuF", "space_group": "R3m", "share_of_atoms": 0.178, "formation_energy_eV_per_atom": -0.642, "structure_is_from": "Alexandria"}, {"formula": "Au", "share_of_atoms": 0.022}], "energy_above_that_mixture_meV_per_atom": 107}, "structure": {"cell": {"a": 6.53, "c": 6.296}, "sites": [["Ag", "2d", "1/3", "2/3", 0.0862], ["Ag", "6g", 0.0925, 0.3805, 0.7418], ["Au", "1a", 0, 0, 0], ["F", "6g", 0.0903, 0.3877, 0.3607]], "relaxed_in": "r²SCAN", "before_relaxation": {"source": "a calculated one from the Alexandria database", "space_group": "P-3", "cell": {"a": 6.741, "c": 6.267}, "sites": [["Ag", "2d", "1/3", "2/3", 0.0897], ["Ag", "6g", 0.0904, 0.3793, 0.7445], ["Au", "1a", 0, 0, 0], ["F", "6g", 0.0839, 0.3849, 0.3558]]}}, "notes_on_the_results": {"notes": ["Through its 3 F, Ag1 shares edges with 3 Ag, and corners with 6 Ag (Ag–F–Ag 116 to 136°). Through its 4 F, Ag2 shares edges with 4 Ag, and corners with 8 Ag (Ag–F–Ag 78 to 143°). That count leaves out Au.", "No lower state came from starting with parallel or opposed spins."]}, "run_times": {"relaxation_and_ground_state": ["The learned potential PET-MAD, first guess at the structure, which DFT may not use (15 atoms): 17 s on 4 vCPUs (AMD EPYC).", "r²SCAN single point, 2 runs (15 atoms): 12 s (150 k-points, light settings) and 15 s (4×4×4 k-mesh, spin-polarised) on 4 vCPUs (Intel Xeon).", "r²SCAN single point, 9 runs (15 atoms): from 7 s to 27 s (both of those: 150 k-points, spin-polarised, light settings) on 16 vCPUs, summing to 1.8 min.", "r²SCAN relaxation (15 atoms, 180 k-points, 6 steps): 21 s on 16 vCPUs (Intel Xeon).", "r²SCAN single point with band energies (15 atoms, 180 k-points, bands at 204 k-points): 17 s on 16 vCPUs (Intel Xeon).", "r²SCAN single point with density of states (15 atoms, 96 k-points, 768-point k-mesh for the density of states): 19 s on 16 vCPUs (Intel Xeon).", "r²SCAN+SOC single point with density of states (15 atoms, 96 k-points, 768-point k-mesh for the density of states): 42 s on 16 vCPUs (Intel Xeon).", "Together these used 58 vCPU-minutes."]}}